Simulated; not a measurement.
{"formula": "CeYAs2", "space_group": "R-3m", "property": "band gap", "method": {"name": "HSE06, without phonons or spin–orbit coupling", "program": "dft", "known_error": "In our tests HSE06 closed several narrow gaps, of up to 0.3 eV, and an optical one of 0.75 eV. A zero can also be false where the real crystal has a lower symmetry."}, "notes": ["The run keeps the crystal's symmetry, so it could miss a gap that needs orbitals or charges to order.", "The remaining notes are on the crystal's structure and ground state.", "r²SCAN leaves the 4f electron of trivalent Ce at the Fermi level, which can make an insulator a metal. A partly filled 4f shell has several states in r²SCAN, and a calculation can end in one that is up to 0.1 eV per atom above the lowest.", "r²SCAN+rVV10 can give a metal moments that are too large, or that the real one lacks, and can choose the wrong order."], "caution": "The crystal's structure or ground state is in some doubt; see the notes after the results.", "values": {"band_gap_eV": 0.0}, "structure": {"cell": {"a": 4.191, "c": 20.51}, "sites": [["Ce", "3a", 0, 0, 0], ["Y", "3b", 0, 0, 0.5], ["As", "6c", 0, 0, 0.2473]], "relaxed_in": "r²SCAN+rVV10", "starting_structure": "a calculated one from the Open Quantum Materials Database"}, "ground_state": {"method": "r²SCAN+rVV10", "program": "dft", "energy_above_hull_meV_per_atom": 2, "band_gap_eV": 0.0, "magnetic_order": "ferromagnetic", "kind_of_order_is_decided_in_this_method": false}, "notes_on_the_results": {"notes": ["Neither spin has a gap at the Fermi level in HSE06.", "The remaining notes are on the crystal's structure and ground state.", "The magnetic order is undecided, since the lowest states are too close to rank with confidence."]}, "run_times": {"this_property": ["HSE06 single point with band energies, 2 runs (4 atoms, 196 k-points, bands at 5 k-points, spin-polarised): 1.7 to 4.2 min each on 16 vCPUs (Intel Xeon).", "PBEsol+U single point, 6 runs (4 atoms, 36 k-points, spin-polarised): 9 to 39 s each on 4 vCPUs, summing to 2.1 min.", "PBEsol+U search for the lowest filling of the orbitals (4 atoms, 36 k-points, spin-polarised, light settings): 5 s on 4 vCPUs (Intel Xeon).", "Together these used 1.7 vCPU-hours."]}}